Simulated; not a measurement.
{"formula": "Ba2LuBiO6", "space_group": "R-3", "property": "large polarons", "method": {"name": "r²SCAN, by Fröhlich's model and Feynman's solution of it, from the band masses, the Born charges and the vibrations at Γ", "program": "dft", "known_error": "In our tests on six simple semiconductors and halides, the electrons' coupling lay within 20% of the value that follows from measurements in five (listed by Devreese, arXiv:cond-mat/0004497) and was half of it in CuCl (whose measured phonon we took from memory), and holes, edges of d or f bands and compounds of Pb, Bi or Po weren't tested."}, "notes": ["Spin–orbit coupling is left out. Where an edge is made of the levels of Bi, other than s levels, it can change that carrier's mass severalfold, and the other values change with the mass.", "Masses are in electron masses, at the polar phonons' energy from each band edge, and α is the Fröhlich coupling. The model leaves out short-range forces, which can trap a carrier whatever its α.", "Here k is in the reciprocal vectors of the cell that is given.", "The remaining notes are on the crystal's structure and ground state.", "The gap in r²SCAN is typically 20 to 30% too narrow, by our tests."], "caution": "Some of these results are doubtful; see the notes after them.", "values": {"electron_frohlich_coupling": 1.78, "electron_polaron_binding_meV": 94, "electron_polaron_mass_m_e": 0.53, "hole_frohlich_coupling": 3.74, "hole_polaron_binding_meV": 203, "hole_polaron_mass_m_e": 4.3, "mean_longitudinal_polar_phonon_meV": 51}, "structure": {"cell": {"a": 6.038, "c": 14.723}, "sites": [["Ba", "6c", 0, 0, 0.2502], ["Lu", "3a", 0, 0, 0], ["Bi", "3b", 0, 0, 0.5], ["O", "18f", 0.007, 0.4683, 0.2486]], "relaxed_in": "r²SCAN", "starting_structure": "a calculated one from the Materials Project"}, "ground_state": {"method": "r²SCAN", "program": "dft", "energy_above_hull_meV_per_atom": 0, "magnetic_order": "none"}, "notes_on_the_results": {"notes": ["ε∞ is 4.60 and ε₀ is 23.8, and 1/ε∞ − 1/ε₀, as a mean over directions, is 0.175. The longitudinal polar modes that screen most lie between 24 and 80 meV. One mean stands for them only roughly.", "Electrons, at Γ: the conductivity mass is 0.38, and α uses ⟨√m⟩² = 0.37. Summed over the polar modes, α is 1.78, and with a mean phonon of 51 meV the length √(ħ/2mω) is 14.1 Å. The polaron is bound by 94.0 meV, and its mass is 0.53.", "Holes, at the zone-boundary point k = (0.5, 0, 0.5): the conductivity mass is 1.3, and α uses ⟨√m⟩² = 1.6. Summed over the polar modes, α is 3.74, and with a mean phonon of 52 meV the length √(ħ/2mω) is 6.7 Å. The polaron is bound by 203 meV, and its mass is 4.3. With the band's anisotropy, the coupling adds to the polaron's mass, to first order, as α = 5.25 would in a round band. By direction and band, the masses run from about 0.51 to 14 or more, so one mass stands for them only roughly. Another valley at the zone-boundary point k = (0, 0, 1.5), 0.09 eV further from the gap, is left out.", "Each band within 0.12 eV of an edge is calculated out to 0.4 Å⁻¹ from it, and interpolated smoothly between the calculated directions. The conductivity mass is from the carriers' mean squared speed in those bands, by Boltzmann's weights. Their kT is set to two fifths of the phonons' energy, so that a parabolic band's current would be carried at that energy.", "For the coupling and the range of masses, a band is taken as a parabola in each direction, which understates α and the polaron's mass where it flattens further out. Where it doesn't reach the phonons' energy, the parabola is fitted where it comes nearest to that, and is rough. In the coupling, a split-off band counts by its Boltzmann factor at 300 K, or is left out if it's over 0.04 eV away and flat in some direction. A polaron's mass is the conductivity mass times the factor that Feynman's whole solution gives for the ellipsoid that best fits its band.", "The lowest vibration at Γ, at 20 cm⁻¹, is too near zero to tell whether the crystal would distort."]}, "run_times": {"this_property": ["r²SCAN DFPT Γ-point phonons, permittivity and Born charges with their ground state (10 atoms, 98 k-points, further k-points of its own for the field's response): 36 s on 16 vCPUs (AMD EPYC).", "r²SCAN single point with band energies, 4 runs (10 atoms, 4×4×4 k-mesh): from 7 s (bands at 4 k-points) to 12 s (bands at 77 k-points) on 4 vCPUs (AMD EPYC), summing to 37 s.", "r²SCAN single point with band energies (10 atoms, 4×4×4 k-mesh, bands at 189 k-points): 10 s on 16 vCPUs (AMD EPYC).", "r²SCAN single point with band energies (10 atoms, 4×4×4 k-mesh, bands at 190 k-points): 30 s on 4 vCPUs (Intel Xeon).", "Together these used 17 vCPU-minutes."]}}